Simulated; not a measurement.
{"formula": "BaRuZnP", "space_group": "P4/nmm", "property": "plasma frequency and Fermi velocity", "method": {"name": "r²SCAN", "program": "The DFT code and BoltzTraP2 26.3.1", "known_error": "In our tests on 28 metals, its plasma frequencies missed the measured ones by 13% in the median and were mostly too high, most of all in the magnets Fe and FeSn, at 1.7 and 2.6 times the measured."}, "notes": ["BoltzTraP2 interpolated the bands from 270 irreducible k-points. The sums over the Fermi surface are at 300 K, without spin–orbit coupling. The plasma frequency is Drude's, unscreened. All electrons are taken to have one mean free path λ, which isn't calculated. Correlations that make electrons heavier are left out."], "structure": {"origin_choice": 2, "cell": {"a": 4.005, "c": 11.932}, "sites": [["Ba", "2c", 0.25, 0.25, 0.2459], ["Ru", "2a", 0.75, 0.25, 0], ["Zn", "2b", 0.75, 0.25, 0.5], ["P", "2c", 0.25, 0.25, 0.9021]], "relaxed_in": "r²SCAN", "starting_structure": "a calculated one from the Alexandria database"}, "values": {"plasma_frequency_eV": 3.8, "rms_fermi_velocity_1e5_m_per_s": 5.44, "resistivity_times_mean_free_path_1e-16_ohm_m2": 21.1, "lowest_plasma_frequency_eV": 1.56, "highest_plasma_frequency_eV": 4.52, "resistivity_times_mean_free_path_along_best_axis_1e-16_ohm_m2": 15.3, "resistivity_times_mean_free_path_along_worst_axis_1e-16_ohm_m2": 89.6}, "ground_state": {"method": "r²SCAN", "program": "dft", "energy_above_hull_meV_per_atom": 102, "magnetic_order": "none"}, "notes_on_the_results": {"notes": ["The plasma frequency is 4.52 eV in the ab plane and 1.56 along c, with a root mean square of 3.80. On their own k-mesh, these sums have 0.45 states per eV and atom at the Fermi level.", "The resistivity times λ is 15.3 × 10⁻¹⁶ Ω m² in the ab plane and 89.6 along c, with a harmonic mean of 21.1."]}, "run_times": {"this_property": ["r²SCAN single point with band energies, 2 runs (8 atoms, 256 k-points): 14 s (bands at 50 k-points) and 14 s (bands at 115 k-points) on 4 vCPUs (AMD EPYC).", "r²SCAN single point with band energies, 3 runs (8 atoms, 256 k-points): from 9 s (bands at 270 k-points) to 14 s (bands at 320 k-points) on 16 vCPUs (AMD EPYC), summing to 34 s.", "BoltzTraP2, band interpolation and Boltzmann transport, 3 runs (8 atoms, 7 bands): from 5 s (50 irreducible k-points) to 8 s (270 irreducible k-points) on 4 vCPUs (AMD EPYC), summing to 19 s.", "Together these used 12 vCPU-minutes."]}}